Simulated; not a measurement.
{"formula": "C12H14O16Zn3", "space_group": "P-1", "property": "Seebeck coefficient against doping and temperature", "of": {"carriers": "holes"}, "method": {"name": "Boltzmann equation at a constant relaxation time, on r²SCAN's bands with spin–orbit coupling and without rVV10", "program": "The DFT code and BoltzTraP2 26.3.1", "known_error": "In our only tests with gaps over 1 eV in r²SCAN, on three oxides and TiCoSb, whose gaps reach 2.2 eV, it fell short of all 14 measured coefficients, typically by a third. Our checks add no k-points between the lines that a note describes, so a value can occasionally be off by several times what they show, above all where many bands cross near an edge, as in a supercell."}, "notes": ["Each mass is that of one parabolic band with as many holes and the same conductivity or Seebeck coefficient.", "While one sign of carrier conducts, the coefficient depends on how the relaxation time changes with energy, and not on its length. The second set of values has scattering in proportion to the density of states, which in doped crystals missed measurements by more, nearly always falling short, and sometimes had the wrong sign.", "The highest power factor is sought among the dopings of 10¹⁷ to 10²¹ per cm³ that give the coefficient the carriers' own sign, and leave the Fermi level within 0.5 eV of the gap.", "Doping only moves the Fermi level in the static crystal's bands, which is crude at 10²¹ per cm³. Phonon drag and polarons are left out, and whether the crystal can be so doped or so heated isn't calculated.", "The remaining notes are on the crystal's structure and ground state.", "The gap in r²SCAN+rVV10 is typically 20 to 30% too narrow, by our tests."], "caution": "Some of these results are doubtful; see the notes after them.", "values": {"net_doping_per_cm3": [1e+18, 1e+19, 1e+20, 1e+21], "seebeck_coefficient_microvolt_per_K": {"300 K": [729, 530, 331, 118], "600 K": [734, 535, 335, 120], "900 K": [743, 544, 345, 134]}, "seebeck_coefficient_with_scattering_by_density_of_states_microvolt_per_K": {"300 K": [729, 530, 331, 121], "600 K": [736, 538, 338, 124], "900 K": [748, 549, 350, 140]}, "seebeck_coefficient_by_axis_microvolt_per_K": {"best conducting": {"300 K": [731, 532, 332, 118], "600 K": [733, 535, 335, 119], "900 K": [737, 539, 339, 125]}, "second": {"300 K": [711, 513, 314, 107], "600 K": [735, 537, 337, 128], "900 K": [790, 591, 393, 205]}, "third": {"300 K": [722, 524, 325, 120], "600 K": [745, 546, 347, 138], "900 K": [792, 594, 395, 201]}}, "conductivity_over_relaxation_time_1e18_per_ohm_m_s": {"300 K": [0.0023, 0.023, 0.23, 1.9], "600 K": [0.0013, 0.013, 0.13, 1.1], "900 K": [0.00092, 0.0092, 0.091, 0.75]}, "conductivity_over_relaxation_time_by_axis_1e18_per_ohm_m_s": {"best conducting": {"300 K": [0.0062, 0.062, 0.61, 5.2], "600 K": [0.0036, 0.036, 0.35, 2.9], "900 K": [0.0025, 0.025, 0.24, 2.0]}, "second": {"300 K": [0.00045, 0.0045, 0.044, 0.33], "600 K": [0.00024, 0.0024, 0.024, 0.19], "900 K": [0.00018, 0.0018, 0.018, 0.16]}, "third": {"300 K": [0.00027, 0.0027, 0.026, 0.21], "600 K": [0.00015, 0.0015, 0.015, 0.13], "900 K": [0.00012, 0.0012, 0.012, 0.11]}}, "fermi_level_below_the_valence_band_top_eV": {"300 K": [-0.18, -0.12, -0.06, 0.01], "600 K": [-0.4, -0.28, -0.16, -0.03], "900 K": [-0.62, -0.44, -0.26, -0.06]}, "conductivity_mass_in_electron_masses": {"300 K": [12, 12, 12, 15], "600 K": [21, 21, 22, 26], "900 K": [30, 31, 31, 37]}, "seebeck_mass_in_electron_masses": {"300 K": [6.2, 6.2, 6.0, 4.4], "600 K": [3.2, 3.2, 3.1, 2.3], "900 K": [2.3, 2.3, 2.2, 1.7]}, "highest_power_factor_over_relaxation_time_1e10_W_per_m_K2_s": {"300 K": 3.7, "600 K": 2.2, "900 K": 1.7}, "doping_at_that_power_factor_per_cm3": {"300 K": 4e+20, "600 K": 4e+20, "900 K": 5e+20}, "seebeck_coefficient_at_that_power_factor_microvolt_per_K": {"300 K": 200, "600 K": 204, "900 K": 204}, "gap_of_these_bands_eV": 5.1}, "structure": {"cell": {"a": 6.369, "b": 6.989, "c": 9.673, "alpha": 84.36, "beta": 77.54, "gamma": 79.83}, "sites": [["Zn", "1a", 0, 0, 0], ["Zn", "2i", 0.4464, 0.7684, 0.3392], ["H", "2i", 0.0639, 0.4574, 0.7357], ["H", "2i", 0.1169, 0.408, 0.3618], ["H", "2i", 0.2093, 0.5092, 0.056], ["H", "2i", 0.2124, 0.7672, 0.8141], ["H", "2i", 0.2748, 0.0504, 0.6134], ["H", "2i", 0.3338, 0.1841, 0.4793], ["H", "2i", 0.4071, 0.3389, 0.1186], ["C", "2i", 0.0076, 0.6058, 0.6964], ["C", "2i", 0.0832, 0.2657, 0.1785], ["C", "2i", 0.1734, 0.0573, 0.2294], ["C", "2i", 0.1972, 0.6792, 0.5956], ["C", "2i", 0.2617, 0.353, 0.073], ["C", "2i", 0.3304, 0.2684, 0.9289], ["O", "2i", 0.0898, 0.7441, 0.8939], ["O", "2i", 0.133, 0.9148, 0.177], ["O", "2i", 0.2516, 0.6178, 0.4719], ["O", "2i", 0.2839, 0.1089, 0.9049], ["O", "2i", 0.2951, 0.7971, 0.6381], ["O", "2i", 0.2917, 0.0408, 0.3215], ["O", "2i", 0.3022, 0.1833, 0.5825], ["O", "2i", 0.4416, 0.3691, 0.8333]], "relaxed_in": "r²SCAN+rVV10", "starting_structure": "a measured one from the Crystallography Open Database"}, "ground_state": {"method": "r²SCAN+rVV10", "program": "dft", "energy_above_hull_meV_per_atom": 123, "magnetic_order": "none"}, "notes_on_the_results": {"notes": ["The holes are so heavy that they may hop rather than move in bands, which the calculation assumes.", "The bands have a gap of 5.10 eV, against a gap of 5.10 eV without spin–orbit coupling.", "Within 0.3 eV of their top, the valence bands have maxima at the zone-boundary point k = (0, 0, 0.5) (one valley). Here k is in the reciprocal axes of the conventional cell. Valleys with a barrier of under 15 meV between them count as one. Where two bands cross, the interpolation can make the crossing look like a valley.", "The sums count the calculated bands' states within 1.2 eV of the band edges, with BoltzTraP2's limit on the Fermi function's argument (fd._FD_XMAX) set to 60. For the second set, our script finds the mean squared velocity at each energy in bins of 0.005 meV, on up to eight randomly shifted k-meshes.", "BoltzTraP2 interpolated the bands from 350 k-points that symmetry leaves distinct, and misses further points near the edges by about 1 meV. The crystal's lattice planes lie up to 9.4 Å apart, so each k-point near a band edge was put on a line of 12 across the zone, at right angles to those planes. As a check, the sums were repeated with lines of half as many, and with a Fourier series that is smoother from one line to the next, each time with other random shifts. That changes the given tables of Seebeck coefficients and conductivities by 1% or less, with a coefficient's size taken as at least 86 μV/K and at most 500.", "The values without an axis are for grains of all orientations side by side. In so low a symmetry the axes are the conductivity's principal ones, which are found anew at each doping and temperature. It can conduct under 5% as well along the third as it does at best, so the coefficient there is of little use.", "The remaining notes are on the crystal's structure and ground state.", "Its volume ends 6% smaller than in the measured structure from which it began. The calculation leaves out thermal and zero-point expansion."]}, "run_times": {"this_property": ["r²SCAN single point, 2 runs (45 atoms): 9 s (30 k-points) and 18 s (108 k-points) on 16 vCPUs (AMD EPYC).", "r²SCAN single point with band energies, 3 runs (45 atoms, 30 k-points): from 19 s (bands at 60 k-points) to 25 s (bands at 115 k-points) on 16 vCPUs (AMD EPYC), summing to 67 s.", "r²SCAN+SOC single point with band energies, 2 runs (45 atoms, 30 k-points): 27 s (bands at 55 k-points) and 47 s (bands at 67 k-points) on 16 vCPUs.", "r²SCAN+SOC single point with band energies, 2 runs (45 atoms, 30 k-points, bands at 137 k-points): 1.7 to 3.0 min each on 16 vCPUs (Intel Xeon).", "BoltzTraP2, band interpolation and Boltzmann transport, 3 runs (45 atoms, 19 bands): from 20 s (176 irreducible k-points) to 22 s (350 irreducible k-points) on 4 vCPUs (AMD EPYC), summing to 63 s.", "BoltzTraP2, band interpolation and search for valleys (45 atoms, 19 bands, 82 irreducible k-points): 2 s on 4 vCPUs (Intel Xeon).", "Together these used 2.1 vCPU-hours."]}}